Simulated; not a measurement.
{"formula": "ScPSe3S", "space_group": "P-1", "property": "effective masses", "method": {"name": "r²SCAN+rVV10 without spin–orbit coupling or phonons, as the bare bands' conductivity masses, averaged over each edge's carriers at 300 K", "program": "The DFT code and BoltzTraP2 26.3.1", "known_error": "In our tests against HSE06 with spin–orbit coupling, r²SCAN's mean masses were 8% off for the electrons of 12 semiconductors and 13% off for the holes of nine, which were mostly too light."}, "notes": ["A carrier's mass is the harmonic mean over directions.", "The distance to the next band is the least at one k-point, among the states within 0.1 eV of the edge.", "Coordinates of k are in the reciprocal axes of the conventional cell.", "The remaining notes are on the crystal's structure and ground state.", "The gap in r²SCAN+rVV10 is typically 20 to 30% too narrow, by our tests."], "caution": "Some of these results are doubtful; see the notes after them.", "values": {"electron_mass_mₑ": 0.94, "electron_masses_by_direction_mₑ": {"at 20° from b": 0.66, "at 22° from the normal to the bc plane": 0.69, "at 11° from the normal to the ab plane": 4.4}, "electron_mass_within_layers_mₑ": 0.68, "electron_density_of_states_mass_mₑ": 1.6, "effective_density_of_conduction_states_at_300_K_per_cm3": 5.3e+19, "conduction_bottom_at": "near k = (0.06, 0.02, 0.27)", "distance_to_the_next_conduction_band_eV": 0.58, "hole_mass_mₑ": 1.3, "hole_masses_by_direction_mₑ": {"at 5° from b": 0.58, "at 6° from c": 2.1, "at 6° from the normal to the bc plane": 5.3}, "hole_mass_within_layers_mₑ": 1.1, "hole_density_of_states_mass_mₑ": 2.6, "effective_density_of_valence_states_at_300_K_per_cm3": 1.1e+20, "valence_top_at": "near k = (−0.2, 0.05, 0.11)", "distance_to_the_next_valence_band_eV": 0.0}, "structure": {"cell": {"a": 6.424, "b": 6.786, "c": 6.842, "alpha": 82.55, "beta": 88.5, "gamma": 81.86}, "sites": [["Sc", "2i", 0.2057, 0.193, 0.0664], ["P", "2i", 0.3141, 0.7735, 0.8087], ["Se", "2i", 0.0792, 0.0462, 0.7369], ["Se", "2i", 0.1104, 0.5446, 0.7695], ["Se", "2i", 0.4046, 0.7761, 0.1189], ["S", "2i", 0.4224, 0.2469, 0.3578]], "relaxed_in": "r²SCAN+rVV10", "starting_structure": "a calculated one from the Open Quantum Materials Database"}, "ground_state": {"method": "r²SCAN+rVV10", "program": "dft", "energy_above_hull_meV_per_atom": 8, "magnetic_order": "none"}, "notes_on_the_results": {"notes": ["HSE06 puts the valence top at Γ, so the holes' masses may differ from these.", "With spin–orbit coupling the valence top is at Γ, so the holes' masses may differ from these.", "The remaining notes are on the crystal's structure and ground state.", "Another structure of this formula, one from OQMD in space group P-1 too but with its atoms arranged differently, lies 6 meV per atom below the crystal."]}, "run_times": {"this_property": ["r²SCAN+rVV10 single point with band energies, 5 runs (12 atoms, 36 k-points): from 10 s to 18 s (both of those: bands at 320 k-points) on 16 vCPUs (AMD EPYC), summing to 71 s.", "r²SCAN+rVV10 single point with band energies (12 atoms, 36 k-points, bands at 2 k-points): 17 s on 4 vCPUs (AMD EPYC).", "BoltzTraP2, band interpolation and Boltzmann transport (12 atoms, 6 bands, 589 irreducible k-points): 8 s on 4 vCPUs (AMD EPYC).", "Together these used 21 vCPU-minutes."]}}